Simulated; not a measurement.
{"formula": "SrPd4Si4", "space_group": "P4_2/nmc", "property": "optical response and colour of a metal", "method": {"name": "r²SCAN", "program": "dft", "known_error": "In our tests on 21 metals, its reflectance near 633 nm missed the measured one by 4 percentage points in the median, but by 19 to 28 in copper, TiN and AuAl₂, and in an earlier test by 38 in VN."}, "notes": ["The spectrum is that of independent particles, without local fields or spin–orbit coupling. The free electrons' damping isn't calculated, but taken as 0.1 eV. The transitions between bands are smeared by 0.1 eV, and their lifetimes, which would smooth peaks and dips, are left out.", "A reflectance is a flat surface's at normal incidence, and the colour is that of its mirror reflection in daylight. They and ε are means over polarisations. The film is free-standing and has that mean ε, and the sunlight is AM1.5G. The sphere is far smaller than the wavelength, and a value for a range is a mean over photon energy.", "The lowest plasmon is taken as the first energy at which ε₁ rises through zero with an ε₂ under 2, or under 5 if that zero is sharp. The strongest peak of energy loss can lie far higher. Over 8 eV ε₁ often grazes zero, so the plasmon can be many eV wide, and another zero could have counted. Its energy hasn't been tested against measurement.", "The remaining notes are on the crystal's structure and ground state.", "Another structure of this formula, one from Alexandria in space group I4/m, lies 35 meV per atom below the crystal."], "values": {"unscreened_plasma_energy_of_free_electrons_eV": 3.66, "least_unscreened_plasma_energy_over_polarisations_eV": 3.47, "polarisation_of_plasmon_and_onset": "along c", "lowest_plasmon_eV": 16.65, "interband_onset_eV": null, "reflectance_percent": {"450 nm": 50, "550 nm": 55, "633 nm": 53, "650 nm": 52}, "permittivity_at_633_nm": {"ε1": 2.2, "ε2": 21}, "interband_ε2": {"0.5 eV": 25, "0.75 eV": 37, "1 eV": 33, "1.25 eV": 31, "1.5 eV": 23, "2 eV": 21, "3 eV": 12, "5 eV": 6.1}, "colour_CIELAB": {"L*": 79, "a*": -2, "b*": 4, "C*": 5}, "sunlight_absorbed_by_an_opaque_piece_percent": 44, "daylight_through_a_10_nm_film_percent": 23, "width_of_hyperbolic_range_eV": 0.0, "absorption_of_a_small_sphere_in_water_um2_per_um3": {"400 to 700 nm": 17, "700 to 1350 nm": 5.4}, "mean_interband_ε2_from_800_to_2500_nm": 31}, "structure": {"origin_choice": 2, "cell": {"a": 6.018, "c": 8.38}, "sites": [["Sr", "2a", 0.75, 0.25, 0.75], ["Pd", "8g", 0.25, 0.0137, 0.6256], ["Si", "8g", 0.25, 0.056, 0.9186]], "relaxed_in": "r²SCAN", "starting_structure": "a calculated one from the Alexandria database"}, "ground_state": {"method": "r²SCAN", "program": "dft", "energy_above_hull_meV_per_atom": 49, "magnetic_order": "none"}, "notes_on_the_results": {"notes": ["The free electrons' plasma energy is 3.66 eV (3.5 across c and 4.0 along c). The plasmon is given for light polarised along c, where the crystal conducts best. That polarisation's ε₁ first rises through zero at 0.57 eV, but with an ε₂ of 43 that is too damped to count as a plasmon. The lowest zero that is sharp, or has little loss, is the plasmon at 16.65 eV.", "Up to 8 eV, the mean ε₂ of the transitions between bands has a local peak of 38 at 0.8 eV. For light polarised along c, the ε₂ of the transitions between bands is already over 1 at 0.3 eV, the lowest energy that is looked at, so no onset is given. A clear window, in which it stays under 1 just above the plasmon, is looked for only where the plasmon lies under 5 eV.", "At 633 nm, depending on the polarisation, it reflects 51% across c and 56% along c, a contrast of 5 points.", "The absorption of a small sphere of it in water has no strong, clear peak between 0.5 and 5 eV, but rises to 60 μm² per μm³ by 5 eV. The sphere's plasmon needs ε₁ near −3.5 and a small ε₂.", "From 0.73 eV to 1.42 eV, ε₁ is negative for one polarisation and positive for another, and that is the widest of several such stretches. But to count as hyperbolic it has to be larger in size than ε₂ in both, and no such range is 0.05 eV wide. Within that stretch it comes nearest at 1.16 eV, where ε is 6.8 + 35i across c and −5.8 + 32i along c."]}, "run_times": {"this_property": ["r²SCAN single point with independent-particle optics (18 atoms, 192 k-points, 48-point k-mesh for the optics, 240 bands, k·p interpolation between the k-points): 2.8 min on 4 vCPUs (Intel Xeon)."]}}